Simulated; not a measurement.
{"formula": "Ca4As2S", "space_group": "I-42d", "property": "surface energy and band edges", "of": {"face": "(1 1 2)", "terminations": ["Ca, with Ca at 0.47 Å and As at 0.96 Å beneath it as cut", "Ca, with S at 0.95 Å beneath it as cut"]}, "method": {"name": "r²SCAN on a slab", "program": "dft"}, "notes": ["The cut breaks 12.6 Ca–As (2.91 to 3.26 Å) and 8.4 Ca–S (2.89 to 3.26 Å) bonds per nm², for the two new faces together.", "The slab's two sides differ, so its energy and stress are their means, and any pair of numbers is in the order of the terminations.", "The slab is bare and stoichiometric. A learned potential (PET-OMat) chose its cut.", "The remaining notes are on the crystal's structure and ground state.", "The gap in r²SCAN is typically 20 to 30% too narrow, by our tests."], "caution": "Some of these results are doubtful; see the notes after them.", "structure": {"cell": {"a": 8.803, "c": 8.877}, "sites": [["Ca", "16e", 0.0694, 0.1849, 0.3102], ["As", "8d", 0.3679, 0.25, 0.125], ["S", "4a", 0, 0, 0]], "relaxed_in": "r²SCAN", "starting_structure": "a calculated one from the Alexandria database", "slab": {"atoms": 70, "thickness_A": 18.1, "surface_cell": {"a": 7.65, "b": 12.45, "gamma": 90.0}}}, "values": {"mean_surface_energy_J_per_m2": null, "ionisation_energy_eV": null, "electron_affinity_eV": null}, "ground_state": {"method": "r²SCAN", "program": "dft", "energy_above_hull_meV_per_atom": 17, "magnetic_order": "none"}, "notes_on_the_results": {"notes": ["As cut, the slab has an electric field inside, from a polar cut or from charge that passes between its sides, and it wasn't relaxed. Another termination of this face needn't have one. Such a field tilts a slab's levels, and makes its energy depend on its thickness. So its figures are unreliable, and none is given as a value."], "on_the_method": {"known_error": "None applies, since it gives no value."}}, "run_times": {"this_property": ["The learned potential PET-OMat, first guess at the structure, which DFT may not use (14 atoms): 6 s on 4 vCPUs (AMD EPYC).", "The learned potential PET-OMat, screening and relaxations of candidate slabs, 4 runs (at most 128 atoms): from 66 s (1 face) to 5.0 min (12 faces) on 16 vCPUs, summing to 8.5 min.", "r²SCAN single point, 31 runs: from 9 s (28 atoms, 36 k-points) to 7.6 min (84 atoms, 32 k-points, cell with vacuum) on 16 vCPUs, summing to 56 min.", "r²SCAN single point, 5 runs: from 12 s (14 atoms, 36 k-points) to 76 s (42 atoms, 4 k-points, cell with vacuum) on 4 vCPUs (Intel Xeon), summing to 2.7 min.", "r²SCAN relaxation in a fixed cell, 8 runs (cell with vacuum): from 15 s (42 atoms, 4 k-points, 5 steps) to 8.6 min (140 atoms, 6 k-points, 7 steps) on 16 vCPUs, summing to 16 min.", "r²SCAN single point with band energies, 5 runs (cell with vacuum): from 96 s (70 atoms, 9 k-points, bands at 20 k-points) to 14 min (140 atoms, 8 k-points, bands at 17 k-points) on 16 vCPUs, summing to 25 min.", "r²SCAN single point with band energies (14 atoms, 3×3×3 k-mesh, bands at 1 k-point): 8 s on 4 vCPUs (Intel Xeon).", "HSE06 single point with band energies (14 atoms, 3×3×3 k-mesh, bands at 1 k-point): 13 s on 16 vCPUs (AMD EPYC).", "HSE06 single point, 4 runs (cell with vacuum): from 41 s (42 atoms, 4 k-points) to 8.9 min (56 atoms, 6 k-points) on 16 vCPUs, summing to 13 min.", "r²SCAN single point, 4 runs: from 9 s (14 atoms, 54 k-points) to 4.1 min (42 atoms, 9 k-points, cell with vacuum) on 4 vCPUs, summing to 8.1 min.", "r²SCAN relaxation in a fixed cell, 2 runs (42 atoms, 4 k-points, cell with vacuum): 69 s (5 steps) and 79 s (4 steps) on 4 vCPUs.", "Together these used 32 vCPU-hours.", "These runs were for 9 cuts of its faces together."]}}